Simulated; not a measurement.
{"material": "amorphous Hf₇₆Sr₂₄ oxynitride with 16% N", "family": "amorphous high-κ oxides", "design": {"base": "Hf", "second": "Sr", "second_percent": 24, "third": null, "third_percent": 0, "fourth": null, "fourth_percent": 0, "nitrogen": 16}, "nominal_atomic_percent": {"Hf": 28.9, "N": 9.92, "O": 52.06, "Sr": 9.13}, "method": "One cell of this glass, which learned potentials quenched from the melt and DFT then relaxed. One cell's values scatter about the glass's. Springs kept the hot anions from pairing. So fast a quench leaves more disorder than a real glass has, and the composition may really crystallise or unmix. VASP then calculated the cells in r²SCAN+rVV10 at one k-point, without spin. A cell counts as relaxed if no force is over 0.15 eV/Å. A learned potential proposes how the ions follow a strain or a field, and directions in which it slides are pinned. That can leave one cell's modulus a fifth too high. The moduli are Voigt's averages, an upper bound. Neighbours are counted within 1.32 times the cation's usual distance to its three nearest anions, and their means are over the cations. The mean bond length averages each kind of bond's median. The formation energy is from the elements' crystals and molecules, whose runs had their own cutoff and k-meshes, with no correction. The electrons' responses are plain r²SCAN's. The spectrum is of independent electrons on a finer mesh, with the empty bands raised by HSE06's shift. Tauc's line is fitted where α is 30,000 to 200,000 per cm, and no gap is given where it ends well below the cells' lowest transitions. The index is at 633 nm, from ε∞ in a finite field, with that spectrum's dispersion.", "check_against_measurements": {"summary": "Against measurements on dense films and bulk glasses of oxides and oxynitrides, this method's mean error, and its root-mean-square error in a change, were: density 1% low and 5% (45 cases); Young's modulus 18% low and 21% (29 cases); index 1% high and 3% (34 cases); dielectric constant κ 3% low and 37% (76 cases); Tauc gap 13% low and 23% (31 cases, and 1 with no value). Over amorphous materials of all sorts, they were 1% high and 2% for 50 bond lengths, and 1% high and 13% for 53 coordination numbers. No formation energy or thermal conductivity was compared.", "properties": {"density": {"bar": "met", "least_change_taken_as_resolved": "12%"}, "Young's modulus": {"bar": "missed, with an error in a change of 21% (23% among films), against a bar of 11% and 64% for predicting no change", "least_change_taken_as_resolved": "26%"}, "refractive index": {"bar": "missed, with an error in a change of 4.1% among films, against a bar of 3.5% and 19% for predicting no change", "least_change_taken_as_resolved": "7%"}, "dielectric constant κ": {"bar": "missed, with an error in a change of 37% (45% among films), against a bar of 15% and 90% for predicting no change", "least_change_taken_as_resolved": "57%"}, "Tauc gap": {"bar": "missed, with an error in a change of 23%, against a bar of 9% and 39% for predicting no change", "least_change_taken_as_resolved": "26%"}, "mean bond length": {"bar": "missed, with an error in a change of 2.7% among films, against a bar of 2% and 22% for predicting no change", "least_change_taken_as_resolved": "4%"}, "mean coordination number": {"bar": "missed, with an error in a change of 13% (15% among films), against a bar of 10% and 69% for predicting no change", "least_change_taken_as_resolved": "17%"}}}, "atoms_in_the_cell": {"Hf": 29, "N": 10, "O": 52, "Sr": 9}, "density_g_per_cm3": 8.281, "youngs_modulus_gpa": 112.02, "mean_coordination": 6.079, "mean_bond_length_angstrom": 2.225, "formation_energy_ev_per_atom": -3.285, "bulk_modulus_gpa": 100.66, "shear_modulus_gpa": 42.609, "failures": [], "structure_from_the_learned_potential": {"cubic_cell_side_angstrom": 11.195, "positions_angstrom": {"Hf": [[8.28, 3.548, 3.718], [9.406, 7.015, 6.2], [0.354, 3.796, 2.107], [10.946, 4.038, 5.318], [4.253, 10.708, 0.884], [3.359, 8.111, 10.399], [1.784, 0.863, 3.217], [8.616, 4.156, 0.543], [5.694, 2.17, 10.021], [7.961, 7.19, 9.361], [6.314, 8.414, 5.885], [1.054, 9.445, 1.267], [4.507, 10.572, 4.208], [0.07, 9.21, 8.943], [7.295, 0.602, 1.233], [3.019, 9.536, 6.969], [5.902, 5.665, 3.947], [9.288, 6.793, 2.736], [8.941, 10.418, 7.054], [9.101, 9.248, 0.364], [6.365, 8.298, 2.215], [2.812, 3.67, 5.023], [2.849, 2.927, 0.419], [0.743, 1.148, 6.709], [2.893, 0.413, 9.271], [5.385, 2.177, 3.21], [6.122, 10.066, 8.965], [2.477, 3.45, 8.175], [1.095, 6.66, 7.445]], "N": [[1.399, 2.036, 1.631], [1.173, 4.423, 3.835], [5.49, 8.902, 3.962], [1.334, 3.301, 6.47], [10.809, 8.152, 7.256], [10.849, 5.517, 6.621], [1.452, 10.53, 8.029], [8.257, 8.867, 6.001], [8.212, 6.205, 7.672], [5.324, 0.366, 2.301]], "O": [[5.14, 6.56, 2.278], [9.358, 5.188, 4.211], [4.192, 3.575, 9.956], [2.474, 10.202, 10.987], [1.619, 7.792, 9.253], [7.689, 5.463, 10.471], [7.425, 7.114, 3.64], [9.683, 10.405, 8.858], [7.419, 4.775, 2.241], [5.656, 0.869, 4.777], [11.109, 9.95, 10.956], [10.186, 5.373, 1.469], [2.941, 10.379, 2.473], [9.672, 2.95, 2.261], [7.526, 9.15, 10.163], [5.833, 6.479, 5.758], [2.407, 7.758, 6.336], [9.115, 0.176, 0.603], [0.599, 1.599, 4.591], [0.397, 10.572, 2.857], [2.766, 1.427, 7.492], [7.192, 11.164, 7.692], [4.883, 0.735, 8.771], [8.075, 7.557, 1.178], [9.288, 2.777, 5.282], [6.627, 3.084, 8.57], [10.548, 8.284, 1.639], [4.44, 3.262, 1.674], [6.31, 8.21, 8.109], [3.861, 1.209, 11.053], [3.934, 3.91, 6.838], [3.971, 5.084, 4.241], [1.639, 5.165, 8.731], [2.093, 7.739, 0.839], [2.607, 10.534, 5.211], [1.802, 4.642, 0.882], [6.136, 0.103, 10.824], [6.34, 3.693, 4.454], [3.976, 9.552, 8.944], [4.901, 8.827, 0.607], [1.855, 2.187, 9.822], [7.661, 9.913, 1.955], [4.428, 6.603, 9.949], [9.792, 7.789, 10.022], [4.913, 9.901, 6.385], [7.182, 2.594, 0.217], [7.46, 1.796, 2.906], [10.218, 7.58, 4.277], [10.4, 11.068, 5.876], [10.607, 1.829, 7.895], [3.405, 2.003, 4.052], [10.0, 3.641, 10.474]], "Sr": [[2.708, 6.252, 2.655], [0.334, 6.08, 10.724], [9.032, 3.815, 8.148], [9.624, 0.605, 3.668], [10.679, 1.272, 10.265], [5.499, 5.192, 0.387], [0.467, 9.196, 4.993], [5.497, 5.499, 7.943], [5.56, 1.855, 6.786]]}}, "structure_relaxed_by_dft": {"cubic_cell_side_angstrom": 11.163, "positions_angstrom": {"Hf": [[8.433, 3.356, 3.588], [9.435, 7.323, 6.23], [0.216, 3.899, 2.124], [10.991, 4.186, 5.288], [4.273, 10.713, 0.853], [3.351, 8.111, 10.493], [1.633, 0.842, 3.06], [8.582, 4.156, 0.392], [5.574, 2.214, 10.044], [7.893, 7.195, 9.244], [6.362, 8.427, 5.947], [1.04, 9.355, 1.323], [4.506, 10.737, 4.078], [0.166, 9.237, 9.007], [7.251, 0.662, 1.228], [3.185, 9.565, 7.025], [6.025, 5.538, 4.051], [9.253, 6.74, 2.629], [9.069, 10.816, 7.251], [9.015, 9.218, 0.258], [6.301, 8.259, 2.291], [2.702, 3.248, 5.027], [2.725, 2.961, 0.39], [0.703, 1.117, 6.718], [2.86, 0.473, 9.24], [5.334, 2.41, 3.235], [6.092, 10.096, 8.869], [2.431, 3.489, 8.182], [1.187, 6.733, 7.413]], "N": [[1.206, 2.091, 1.546], [1.359, 4.279, 3.849], [5.657, 9.101, 4.047], [1.114, 3.264, 6.635], [10.904, 8.242, 7.307], [10.966, 5.862, 6.271], [1.493, 10.525, 8.023], [8.254, 9.181, 6.116], [8.194, 6.281, 7.478], [5.283, 0.506, 2.249]], "O": [[5.151, 6.499, 2.475], [9.88, 4.915, 3.611], [4.036, 3.592, 9.861], [2.432, 10.144, 11.017], [1.658, 7.813, 9.311], [7.555, 5.506, 10.331], [7.482, 7.031, 3.782], [9.606, 10.268, 9.01], [7.458, 4.719, 2.285], [5.578, 1.057, 4.769], [11.058, 9.909, 11.005], [10.08, 5.402, 1.188], [2.899, 10.405, 2.455], [9.581, 2.902, 1.86], [7.412, 9.092, 10.116], [5.596, 6.512, 5.704], [2.591, 7.781, 6.409], [8.955, 0.113, 0.416], [1.022, 1.64, 4.735], [0.323, 10.441, 2.915], [2.778, 1.454, 7.414], [7.262, 0.242, 7.865], [4.839, 0.809, 8.741], [7.942, 7.492, 1.219], [9.312, 3.029, 5.382], [6.515, 3.214, 8.633], [10.435, 8.218, 1.623], [4.402, 3.281, 1.486], [6.242, 8.126, 8.121], [3.744, 1.232, 11.017], [3.805, 3.903, 6.755], [4.261, 4.275, 4.025], [1.604, 5.222, 8.696], [2.109, 7.656, 0.975], [2.789, 10.425, 5.265], [1.699, 4.671, 0.916], [6.036, 0.097, 10.794], [6.651, 3.662, 4.566], [3.994, 9.586, 9.078], [4.875, 8.76, 0.773], [1.739, 2.183, 9.738], [7.613, 9.867, 1.919], [4.375, 6.585, 9.984], [9.723, 7.746, 9.98], [5.132, 9.937, 6.686], [7.089, 2.607, 0.24], [7.46, 1.712, 2.956], [10.005, 7.78, 4.215], [10.544, 10.948, 5.781], [10.211, 1.439, 7.803], [3.392, 1.751, 3.778], [9.843, 3.66, 10.17]], "Sr": [[2.838, 5.973, 2.73], [0.346, 6.098, 10.626], [8.881, 3.771, 7.935], [9.025, 10.225, 3.886], [10.58, 1.33, 10.376], [5.505, 5.251, 0.435], [0.741, 9.096, 4.997], [5.374, 5.516, 7.935], [5.647, 1.938, 6.813]]}}, "run_times": ["melt and quench on the learned potential PET-MAD-S 1.6 (with VASP's single points, to correct its pressure), 6 runs (100 to 102 atoms): 6,503 to 7,835 s each on 4 vCPUs (AMD EPYC).", "r²SCAN+rVV10 relaxation in VASP, 6 runs (100 to 102 atoms): 421 to 4,769 s each on 16 vCPUs (AMD EPYC).", "r²SCAN response to a field in VASP, 4 runs (100 atoms): 1,200 to 2,037 s each on 16 vCPUs (AMD EPYC, Intel Xeon).", "r²SCAN+rVV10 force constants in VASP, 4 runs (100 atoms): 625 to 985 s each on 16 vCPUs (AMD EPYC, Intel Xeon).", "r²SCAN+rVV10 elastic constants in VASP, 6 runs (100 to 102 atoms): 1,137 to 3,407 s each on 16 vCPUs (AMD EPYC, Intel Xeon).", "HSE06 levels in VASP, 4 runs (100 atoms): 271 to 438 s each on 16 vCPUs (AMD EPYC).", "r²SCAN optical spectrum in VASP, 4 runs (100 atoms): 853 to 1,077 s each on 16 vCPUs (AMD EPYC)."]}